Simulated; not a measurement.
{"formula": "CaPd2GaGe", "space_group": "P4/nmm", "property": "relaxed structure and formation energy", "method": {"name": "r²SCAN", "program": "dft", "known_error": "On alloys and other crystals with few anions or none in our tests, it missed measured formation enthalpies by 0.05 eV per atom and volumes by 1.5% on average. Its competing phases and elements may have used any of our builds. Put on one zero, their energies agreed within 0.13 meV per atom in nine of ten, but about one magnetic run in fifty ended in another state."}, "notes": ["A learned potential took the relaxation's first steps, and DFT finished it. No distortion of lower symmetry was looked for, except any that an order of spins or orbitals brings, so the crystal may be unstable against one.", "The hull is built from a list of measured and predicted phases of these elements, in the same method. Most of those were relaxed by a learned potential and then loosely by DFT, which in a few left the potential's cell as it was.", "In our tests the cohesive energies of 22 transition metals missed by 0.4 eV per atom on average, and a compound carries its elements' errors in proportion.", "The states at the Fermi level are averaged over about 0.1 eV.", "A label such as Pd1 counts that element's sites, in the structure's order.", "Our list of phases has no other structure of this formula, so none was compared."], "values": {"formation_energy_eV_per_atom": -0.749, "energy_above_hull_meV_per_atom": 26, "cohesive_energy_eV_per_atom": 4.15, "band_gap_eV": 0.0, "states_at_fermi_level_per_eV_per_atom": 0.52, "unenhanced_sommerfeld_coefficient_mJ_per_K2_per_mol_of_atoms": 1.22, "density_g_per_cm3": 7.01, "volume_Å3_per_atom": 18.72, "magnetic_order": "none", "dimensions_of_bonding": 3, "is_polar": false, "nearest_neighbours_Å": {"Pd–Ge": 2.47, "Pd–Ga": 2.55, "Ca–Ge": 3.23}, "neighbours": {"Ca": "4 Ge at 3.23 Å, 8 Pd (4 at 3.23 and 4 at 3.34 Å) and 4 Ga at 3.39 Å", "Pd1": "4 Ge at 2.51 Å, 4 Pd at 2.99 Å and 4 Ca at 3.34 Å", "Pd2": "1 Ge at 2.47 Å, 4 Ga at 2.55 Å and 4 Ca at 3.23 Å", "Ga": "4 Pd at 2.55 Å, 4 Ga at 2.99 Å and 4 Ca at 3.39 Å [distorted cuboctahedron]", "Ge": "5 Pd (1 at 2.47 and 4 at 2.51 Å) and 4 Ca at 3.23 Å"}, "lowest_mixture_of_other_formulas": [{"formula": "Ca5Pd6Ge6", "space_group": "Im-3m", "share_of_atoms": 0.378, "formation_energy_eV_per_atom": -0.825, "structure_is_from": "the Materials Project"}, {"formula": "CaPd3Ga2", "space_group": "Imma", "share_of_atoms": 0.267, "formation_energy_eV_per_atom": -0.818, "structure_is_from": "our own calculations"}, {"formula": "PdGa", "space_group": "P2_13", "share_of_atoms": 0.222, "formation_energy_eV_per_atom": -0.656, "structure_is_from": "the Materials Project"}, {"formula": "Ca2PdGe3", "space_group": "P6/mmm", "share_of_atoms": 0.133, "formation_energy_eV_per_atom": -0.746}], "energy_above_that_mixture_meV_per_atom": 26}, "structure": {"origin_choice": 2, "cell": {"a": 4.225, "c": 10.486}, "sites": [["Ca", "2c", 0.25, 0.25, 0.2466], ["Pd", "2a", 0.75, 0.25, 0], ["Pd", "2c", 0.25, 0.25, 0.6357], ["Ga", "2b", 0.75, 0.25, 0.5], ["Ge", "2c", 0.25, 0.25, 0.871]], "relaxed_in": "r²SCAN", "before_relaxation": {"source": "a calculated one from the Open Quantum Materials Database", "space_group": "P4/nmm", "origin_choice": 2, "cell": {"a": 4.26, "c": 10.598}, "sites": [["Ca", "2c", 0.25, 0.25, 0.2484], ["Pd", "2a", 0.75, 0.25, 0], ["Pd", "2c", 0.25, 0.25, 0.6364], ["Ga", "2b", 0.75, 0.25, 0.5], ["Ge", "2c", 0.25, 0.25, 0.871]]}}, "notes_on_the_results": {"notes": ["The formation energy is relative to fcc Ca, fcc Pd (ferromagnetic in r²SCAN, unlike the real metal; the moments lower that metal by about 10 meV per Pd atom), α-Ga and diamond Ge.", "No lower state came from starting with parallel spins."]}, "run_times": {"relaxation_and_ground_state": ["The learned potential PET-MAD, first guess at the structure, which DFT may not use (10 atoms): 13 s on 4 vCPUs (AMD EPYC).", "r²SCAN single point, 5 runs (10 atoms): from 9 s (196 k-points, light settings) to 18 s (196 k-points, spin-polarised, light settings) on 4 vCPUs (AMD EPYC), summing to 72 s.", "r²SCAN relaxation (10 atoms, 196 k-points, 5 steps): 21 s on 4 vCPUs (AMD EPYC).", "r²SCAN single point with band energies (10 atoms, 256 k-points, bands at 126 k-points): 12 s on 16 vCPUs (AMD EPYC).", "Together these used 10 vCPU-minutes."]}}